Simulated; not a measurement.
{"material": "AlN with Ca on 16.7% of the cation sites and Ti on 16.7% of the cation sites, as a (0001) film at +2% biaxial strain", "series": ["AlN with 8 X on cation sites and 8 Ti on cation sites, in a cell of 48 formula units, as a film at +2% strain: the element X changes", "AlN with n Ca on cation sites and n Ti on cation sites, in a cell of 48 formula units, as a film at +2% strain: the number n changes", "AlN with 8 Ca on cation sites and 8 Ti on cation sites, in a cell of 48 formula units, as a film: the strain changes", "AlN with 8 Ca on cation sites and 8 X on cation sites, in a cell of 48 formula units, as a film at +2% strain: the element X changes"], "method": "Plane-wave PAW DFT in our DFT code, with static nuclei, in a neutral periodic cell of 48 formula units, Al32Ca8Ti8N48. Structures were searched with the learned potential PET-MAD, which also proposed the steps, and relaxed on r²SCAN+rVV10's forces at the k-point (¼, ¼, ¼). Values in r²SCAN, PBEsol and LDA are each relaxed again in that functional, on its own lattice, and HSE06's are single points on the r²SCAN+rVV10 structures. Energies, gaps and charges are taken on four k-points that include Γ, after a search for lower electronic states, which also tries spin in the main method, and in the others if the gap is narrow. A gap is between the last filled and the first empty level there, a defect's included. The smooth cutoff is centred at 570 eV, or 510 eV in HSE06. The film is a bulk cell with no surfaces, whose plane is held at this strain from the same composition's stress-free wurtzite phase (positive is tensile). Its height is free. The cations are in one fixed quasi-random arrangement. Coordinations are Hoppe's effective ones, with their weighted bond lengths. The dopants' and vacancies' sites aren't searched again in the reversed state, so it can differ in energy. Uniform reversal is a climbing elastic band on which the columns of atoms along c are held in step. The atoms are otherwise free. A barrier is its top over the starting state. That top wasn't tested for a second unstable direction, so a lower way may lie beside it. The polarisation is half the charge that a reversal moves along c, by Berry phases. Those phases, and the images' and the reversed state's energies, are at (¼, ¼, ¼). The steepest slope is the field along c at which the band's own path would run downhill throughout. Nothing is relaxed in a field, so it only estimates the intrinsic coercive field. Real films switch by nuclei and moving walls, at lower fields. The free path holds no atoms, and its barrier depends on the cell's size. It was searched with PET-MAD, on which its way between the saddles rests. The other methods have only the saddle that is highest in the main one.", "known_errors": ["The checks against measurements give mean differences, for r²SCAN+rVV10 unless another method is named. Our marks were set beforehand. A value's is in brackets, and changes between compositions or stresses have to be within 50% of their size, with 80% going the right way.", "The polarisation, against the remanent one of AlScN, AlBN, AlYN, AlGdN, GaScN and ZnMgO films: 7% off on 15 values (mark 10%); the changes are 37% off; 6 of 6 go the right way. This met our marks.", "The steepest slope of a uniform reversal's energy against its polarisation, in stress-free cells, against alloy films' coercive fields: 4.0 times as large on 9 values (mark 50%). This missed our marks. In clamped AlScN it's 6 times. Films switch by nuclei and moving walls.", "That slope's relative changes, against those of coercive fields: the changes are 39% off; 12 of 14 go the right way. This met our marks.", "Barriers have no measured values. Other dopants weren't checked, nor the effects of vacancies.", "VASP's r²SCAN+rVV10 differs by 1% on 6 barriers (of 228 meV per formula unit on average).", "In undoped crystals, on 24 barriers (of 409 meV per formula unit on average), the differences from the RPA are 3% for r²SCAN+rVV10, 4% for r²SCAN, 8% for PBEsol, 4% for LDA and 2% for HSE06.", "The free path is searched twice, the second time harder, and the lower sound one is kept. ", "Our DFT code warns that the Berry phases' mesh is coarse, but 2×2×4 k-points changed 7 polarisations by 0.2% at most.", "Another quasi-random arrangement of the dopants changed 12 uniform barriers by 4% on average, and 19 meV per formula unit at most."], "starting_state": {"r²SCAN+rVV10": {"a_A": 3.315, "c_A": 4.998, "c_over_a": 1.508, "mean_u": 0.396, "least_and_most_buckling_of_a_column_A": [0.11, 0.67], "volume_per_cation_site_A3": 23.78, "by_element": {"Al": {"coordination": 3.9, "bond_A": 1.918, "bader_charge_e": 2.48}, "Ca": {"coordination": 4.2, "bond_A": 2.297, "bader_charge_e": 1.44}, "Ti": {"coordination": 3.8, "bond_A": 1.937, "bader_charge_e": 2.02}, "N": {"coordination": 3.5, "bond_A": 1.933, "bader_charge_e": -2.23}}, "mean_stress_in_the_plane_GPa": 5.9}, "gap_eV": {"r²SCAN+rVV10": 1.61, "HSE06": 2.5}}, "uniform_reversal": {"by the layered hexagonal structure": {"motion": "Each buckled layer flattens, and buckles the other way.", "barrier_meV_per_formula_unit": {"r²SCAN+rVV10": 213.5, "r²SCAN": 224.0, "PBEsol": 173.1, "LDA": 165.3, "HSE06": 217.4}, "polarisation_uC_per_cm2": {"r²SCAN+rVV10": 108.5, "r²SCAN": 108.9, "PBEsol": 106.6, "LDA": 107.1}, "steepest_slope_as_a_field_there_and_back_MV_per_cm": {"r²SCAN+rVV10": [22.7, 20.9], "r²SCAN": [23.5, 21.6], "PBEsol": [18.9, 17.4], "LDA": [18.6, 17.3]}, "reversed_state's_energy_meV_per_formula_unit": {"r²SCAN+rVV10": -5.4, "r²SCAN": -4.3, "PBEsol": -5.5, "LDA": -6.7}, "r²SCAN+rVV10": {"anions'_mean_travel_against_the_cations_A": 1.03, "effective_charge_of_an_anion_over_that_travel_e": -3.13, "images": {"charge_switched_uC_per_cm2": [0.0, 6.5, 16.0, 30.2, 50.2, 75.6, 104.1, 135.7, 163.6, 185.0, 199.7, 209.8, 216.9], "energy_meV_per_formula_unit": [0.0, 10.3, 40.4, 87.5, 143.6, 193.0, 213.1, 189.6, 135.4, 78.6, 33.4, 4.6, -5.4], "largest_force_left_eV_per_A": 0.08}}, "top": {"r²SCAN+rVV10": {"a_A": 3.315, "c_A": 4.457, "c_over_a": 1.344, "mean_u": 0.4959, "least_and_most_buckling_of_a_column_A": [0.0, 0.05], "volume_per_cation_site_A3": 21.2, "by_element": {"Al": {"coordination": 3.8, "bond_A": 1.896, "bader_charge_e": 2.51}, "Ca": {"coordination": 4.7, "bond_A": 2.211, "bader_charge_e": 1.38}, "Ti": {"coordination": 4.0, "bond_A": 1.94, "bader_charge_e": 2.03}, "N": {"coordination": 3.6, "bond_A": 1.923, "bader_charge_e": -2.24}}, "mean_stress_in_the_plane_GPa": -14.7}, "gap_eV": {"r²SCAN+rVV10": 0.7, "HSE06": 1.47}}}}, "lowest_free_path_found": {"search": "PET-MAD relaxed 10 paths, towards 1 reversed state. The one that was kept, by its r²SCAN+rVV10 top, began as the route by the layered hexagonal structure, taken by single columns. It has 19 high summits in PET-MAD, of which r²SCAN+rVV10 refined 1.", "barrier_meV_per_formula_unit": {"r²SCAN+rVV10": 43.5, "r²SCAN": 42.0, "PBEsol": 40.6, "LDA": 41.4, "HSE06": 40.7}, "r²SCAN+rVV10": {"barrier_eV_per_cell": 2.09, "barrier_over_the_lowest_uniform_one": 0.2, "columns_at_the_top": {"under a fifth of the way": 9, "on their way": 1, "over four fifths of the way": 14}}, "top": {"r²SCAN+rVV10": {"a_A": 3.315, "c_A": 5.006, "c_over_a": 1.51, "mean_u": 0.5262, "least_and_most_buckling_of_a_column_A": [-0.65, 0.68], "volume_per_cation_site_A3": 23.82, "by_element": {"Al": {"coordination": 3.9, "bond_A": 1.911, "bader_charge_e": 2.49}, "Ca": {"coordination": 4.3, "bond_A": 2.315, "bader_charge_e": 1.45}, "Ti": {"coordination": 3.9, "bond_A": 1.936, "bader_charge_e": 2.03}, "N": {"coordination": 3.5, "bond_A": 1.927, "bader_charge_e": -2.24}}, "mean_stress_in_the_plane_GPa": 4.3}, "gap_eV": {"r²SCAN+rVV10": 1.72, "HSE06": 2.61}}}, "changes": {"from": "AlN with Ca on 16.7% of the cation sites and Ti on 16.7% of the cation sites, as a (0001) film at 0% biaxial strain", "the barrier to uniform reversal by the layered hexagonal structure, in meV per formula unit": {"r²SCAN+rVV10": -121.2, "r²SCAN": -119.7, "PBEsol": -116.5, "LDA": -120.6, "HSE06": -119.6, "methods_agree_on_the_sign": "yes"}, "the barrier on the lowest free path found, in meV per formula unit": {"r²SCAN+rVV10": -8.5, "r²SCAN": -7.9, "PBEsol": -9.3, "LDA": -9.9, "HSE06": -8.0, "methods_agree_on_the_sign": "yes"}, "the polarisation that reverses by the layered hexagonal structure, in μC/cm²": {"r²SCAN+rVV10": -10.3, "r²SCAN": -9.9, "PBEsol": -11.1, "LDA": -11.9, "methods_agree_on_the_sign": "yes"}}, "r²SCAN+rVV10_structure_at_the_top_by_the_layered_hexagonal_structure": {"cell_A": [[9.945, 0.0, 0.0], [0.0, 11.483, 0.0], [0.0, 0.0, 8.913]], "fractional_positions": {"Al": "0.0041 0.0133 0.9776; 0.1644 0.2529 0.9790; 0.0008 0.1628 0.2315; 0.9943 0.0038 0.4705; 0.1626 0.2518 0.4695; 0.9982 0.1699 0.7166; 0.1555 0.4185 0.7164; 0.9866 0.6718 0.2346; 0.1640 0.9198 0.2251; 0.9913 0.5000 0.4759; 0.9843 0.6649 0.7124; 0.1564 0.9117 0.7250; 0.3325 0.1641 0.2313; 0.5019 0.4119 0.2325; 0.4989 0.2509 0.4824; 0.3306 0.5047 0.9624; 0.5088 0.7325 0.9634; 0.5116 0.9129 0.2267; 0.5192 0.7447 0.4886; 0.5184 0.9048 0.7275; 0.8408 0.2488 0.9703; 0.6649 0.1702 0.2410; 0.6747 0.9989 0.4729; 0.8343 0.2462 0.4786; 0.6708 0.1656 0.7125; 0.8397 0.4094 0.7196; 0.6674 0.4876 0.9671; 0.8344 0.9277 0.2165; 0.6733 0.4959 0.4853; 0.8259 0.7595 0.4790; 0.6854 0.6607 0.7269; 0.8403 0.9259 0.7288", "Ca": "0.1690 0.4189 0.2243; 0.3419 0.9899 0.9738; 0.3437 0.9916 0.4767; 0.3202 0.1501 0.7212; 0.5020 0.4205 0.7242; 0.3309 0.6957 0.7245; 0.6614 0.0160 0.9750; 0.8235 0.7616 0.9710", "Ti": "0.9984 0.4983 0.9687; 0.1581 0.7499 0.9805; 0.1527 0.7512 0.4708; 0.4983 0.2566 0.9727; 0.3413 0.6703 0.2275; 0.3290 0.5034 0.4898; 0.8301 0.4096 0.2280; 0.6698 0.6598 0.2259", "N": "0.0009 0.0021 0.2272; 0.1624 0.2330 0.2251; 0.9973 0.1673 0.4716; 0.1559 0.4227 0.4783; 0.0087 0.0085 0.7163; 0.1433 0.2632 0.7183; 0.0028 0.1736 0.9726; 0.1680 0.4209 0.9626; 0.9750 0.5127 0.2170; 0.1560 0.7473 0.2262; 0.9853 0.6623 0.4662; 0.1415 0.9064 0.4616; 0.9930 0.5024 0.7222; 0.1274 0.7565 0.7198; 0.0065 0.6567 0.9758; 0.1426 0.9074 0.9845; 0.3361 0.9918 0.2254; 0.5006 0.2506 0.2268; 0.3314 0.1875 0.4602; 0.5039 0.4193 0.4666; 0.3360 0.9428 0.7236; 0.5123 0.2368 0.7282; 0.3297 0.1841 0.9892; 0.4933 0.4248 0.9863; 0.3580 0.5135 0.2343; 0.5095 0.7442 0.2309; 0.3362 0.6772 0.4650; 0.5335 0.8982 0.4599; 0.3093 0.5053 0.7082; 0.5373 0.7456 0.7182; 0.3335 0.6668 0.9870; 0.5184 0.8825 0.9888; 0.6713 0.0078 0.2375; 0.8369 0.2442 0.2280; 0.6674 0.1707 0.4693; 0.8355 0.4110 0.4699; 0.6714 0.0032 0.7063; 0.8336 0.2483 0.7174; 0.6713 0.2017 0.9810; 0.8339 0.4113 0.9743; 0.6668 0.4875 0.2284; 0.8291 0.7603 0.2325; 0.6753 0.6558 0.4612; 0.8386 0.9209 0.4763; 0.6961 0.5042 0.7199; 0.8325 0.7553 0.7053; 0.6550 0.6413 0.9870; 0.8513 0.9406 0.9646"}}, "run_times": ["one route's r²SCAN+rVV10 relaxations and elastic bands in our DFT code, with starts and steps from PET-MAD (96 atoms): 772 s on 8 vCPUs (AMD EPYC 9755).", "a search for paths with PET-MAD, and its r²SCAN+rVV10 saddles in our DFT code, 2 runs (96 atoms): 1,858 to 5,280 s each on 16 vCPUs (Intel Xeon 6975P-C).", "r²SCAN+rVV10 single points in our DFT code, with a search for lower electronic states and Bader charges (96 atoms): 695 s on 8 vCPUs (AMD EPYC 9755).", "the phases, bands and saddle relaxed again in r²SCAN, in our DFT code, with steps from PET-MAD (96 atoms): 627 s on 8 vCPUs (AMD EPYC 9755).", "r²SCAN single points in our DFT code, with a search for lower electronic states (96 atoms): 289 s on 8 vCPUs (AMD EPYC 9755).", "the phases, bands and saddle relaxed again in PBEsol, in our DFT code, with steps from PET-MAD (96 atoms): 352 s on 8 vCPUs (AMD EPYC 9755).", "PBEsol single points in our DFT code, with a search for lower electronic states (96 atoms): 205 s on 8 vCPUs (AMD EPYC 9755).", "the phases, bands and saddle relaxed again in LDA, in our DFT code, with steps from PET-MAD (96 atoms): 396 s on 8 vCPUs (AMD EPYC 9755).", "LDA single points in our DFT code, with a search for lower electronic states (96 atoms): 210 s on 8 vCPUs (AMD EPYC 9755).", "HSE06 single points in our DFT code, with a search for lower electronic states (96 atoms): 57 s on one H100.", "r²SCAN+rVV10 single points in our DFT code, with a search for lower electronic states and Berry phases (96 atoms): 414 s on 8 vCPUs (AMD EPYC 9755).", "r²SCAN single points in our DFT code, with a search for lower electronic states and Berry phases (96 atoms): 556 s on 8 vCPUs (AMD EPYC 9755).", "PBEsol single points in our DFT code, with a search for lower electronic states and Berry phases (96 atoms): 106 s on 8 vCPUs (AMD EPYC 9755).", "LDA single points in our DFT code, with a search for lower electronic states and Berry phases (96 atoms): 111 s on 8 vCPUs (AMD EPYC 9755)."]}